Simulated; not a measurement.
{"title": "Co-reactant's ligand exchange, on amorphous InGaZnO₄ with 6.9 OH per nm²: first BCl₃ binds at O–H and loses Cl as HCl; and in this step H₂O replaces the grafted group's Cl with OH, releasing HCl", "sort": "co-reactant's ligand exchange", "process": "Steps of this sort occur in a co-reactant's half-cycle of atomic layer deposition. These molecules and this surface are one of many combinations that were calculated for comparison, and need not be a working process.", "equation": "O–BCl₂* + H₂O → O–BCl(OH)* + HCl", "notation": "A star marks what is bound to the surface. The atoms before a grafted atom count the surface's hydrogens that its ligands have taken, and it may be bonded to more.", "surface": "amorphous InGaZnO₄ with 6.9 OH per nm², carrying the product of O–H* + BCl₃ → O–BCl₂* + HCl. Its B atom is bonded to one O and one OH of the face's own", "molecules": ["BCl₃, boron trichloride", "H₂O, water", "HCl, hydrogen chloride"], "series": [{"series": "on several surfaces: first BCl₃ binds at X–H and loses Cl as HCl; and in this step H₂O replaces the grafted group's Cl with OH, releasing HCl", "what_changes": "the surface", "here": "amorphous InGaZnO₄ with 6.9 OH per nm²"}, {"series": "on amorphous InGaZnO₄ with 6.9 OH per nm²: first MCl₃ binds at O–H and loses Cl as HCl; and in this step H₂O replaces the grafted group's Cl with OH, releasing HCl", "what_changes": "the central atom M", "here": "B"}], "method": {"slab": "The slab was cut from a glass that the learned potential PET-MAD-S 1.6 quenched from the melt, and that r²SCAN+rVV10 relaxed to zero stress. Its lower part is held, and carries three split water molecules. That potential placed the water, and annealed the slab, and r²SCAN+rVV10 then chose among several forms. This is one patch of 1.2 nm² of one glass, whose sites differ from each other and from other patches'. For this record DFT relaxed all but the 49 held atoms of the slab's 107 (Ga₁₂In₁₂Zn₁₂BH₁₃O₅₅Cl₂), in a periodic cell of 10.83 by 10.76 Å at 88° (1.16 nm²) that is 27.5 Å high.", "dft": "Plane-wave PAW DFT in our DFT code, with a cutoff of 540 eV (around which the plane waves fade out), the Γ point alone, Gaussian smearing of 0.01 eV and a dipole correction. Each gas is one molecule in a box, at the same cutoff. Structures were converged on r²SCAN+rVV10's own forces, to 0.03 eV/Å unless a doubt says otherwise, by our optimiser, in which a learned potential only chooses the next point. Each energy is then a single point with a search for lower electronic states, magnetic ones included. The values in HSE06-D3(BJ), rev-vdW-DF2, RPBE and ωB97M-V are such single points on r²SCAN+rVV10's structures, and not those methods' own minima or saddles. RPBE has no dispersion term, so can put a state that dispersion binds, as it does a large adsorbed molecule, far too high.", "search": "Paths were searched with the potential PET-MAD (PET-MAD-S 1.6, learned from r²SCAN without spin), with D3(BJ) added. From 7 choices of reacting atoms it relaxed 213 poses with the bonds half made, tried to climb from 34 of them to saddles, and drove the bonds from 20 other starts, and found 4 paths, repeats included. The choices were of these sorts: at the grafted B, with the molecule's hydrogen going straight to the Cl; at the grafted B, with the molecule's proton passed on by an OH bonded to one Ga and one In; at the grafted B, with the molecule's proton passed on by an OH bonded to one B and one Zn; at the grafted B, with the molecule's proton passed on by an OH bonded to two Zn. A second learned potential made 186 further searches for saddles and relaxed 200 poses of the adsorbed gas. 4 of the lowest paths were then tried in DFT. Each saddle has a negative curvature in DFT, and was followed down on both sides. A lower path, or another reaction altogether, may exist. Any barrier between the gas and the path's start wasn't searched for in DFT.", "zero_point_terms": "They are harmonic, from the vibrations of 13 atoms at and around the reacting bonds, with all the others held. Each is for r²SCAN+rVV10's own states, and needn't suit a method whose value is between others.", "warnings": "The optimiser's points go through the program's interface for dynamics, which can warn of a trajectory's energy whenever the search jumps to an unrelated structure. A real change of electronic state at a given structure shows against its single point, and is then listed as a doubt."}, "known_errors": ["This sort of step missed our check against measurements. Against 4 measured apparent activation energies, of silanes with silica's OH and of water with Al–CH₃, with zero-point terms added, r²SCAN+rVV10 was off by 0.27 eV on average (31% of their mean size), and too low in 2. On the same structures the error was 0.26 eV (30%) in HSE06-D3(BJ), 0.28 eV (33%) in rev-vdW-DF2, 0.48 eV (56%) in RPBE. Of 5 differences over 0.3 eV between those cases, r²SCAN+rVV10 had the right sign in 3, and was off by 0.45 eV (55%) on average. One reference was measured in supercritical CO₂, and one is our slope through two measured rates. No barrier of a metal precursor, or on a nitride, was checked. As a rough test of energies, one molecule's ligand exchanges in r²SCAN+rVV10 released this share of a whole cycle's measured heat, which includes the film's condensation: 72% for Al₂O₃.", "In 97 random steps of this kind, searched with one potential, a second search with twice the tries found a path more than 0.1 eV lower, or one with no barrier, in 16, where barriers averaged 0.9 eV. Three slower ones hadn't ended, and neither search can find a mechanism that wasn't among its routes.", "On our structures, mostly of non-metals, VASP's single points repeated 133 of r²SCAN+rVV10's barriers to 0.008 eV on average (1% of their mean size), and 159 reaction energies to 0.012 eV (1%). A finer k-mesh moved such values by under 0.01 eV on average (under 1%), and by 0.17 eV at most.", "Energies are electronic ones, extrapolated to no smearing, with no zero-point, thermal or entropy terms and no spin–orbit coupling. They hold for this slab and coverage, and the slab's size wasn't varied for this case."], "doubts": ["Some of these results are doubtful; see the notes after them."], "reacting_bonds": {"site_and_mechanism": "at the grafted B, with the molecule's hydrogen going straight to the Cl", "bonds_to_form": ["H109–Cl107", "B105–O108"], "bonds_to_break": ["O108–H109"], "bonds_free_to_break_or_stay": ["Zn73–Cl107", "B105–Cl107"]}, "outcome": "Two saddles were found on the path. After that the atoms had to be dragged into the product's bonding, and fell out of it when they were let go, so the path's end is no minimum. The path's largest rise is from the adsorbed complex to the products apart.", "values": [{"quantity": "barrier, for a part of the step", "definition": "The energy of saddle 1 less that of the adsorbed complex. It's the path's largest rise from a minimum to a later saddle. The path itself starts 0.17 eV above the latter, and no barrier between those two was calculated. In HSE06-D3(BJ), RPBE and ωB97M-V, another of the path's saddles or minima gives a larger value, which is the one given.", "eV": {"r²SCAN+rVV10": 0.57, "HSE06-D3(BJ)": 0.59, "rev-vdW-DF2": 0.54, "RPBE": 0.56, "ωB97M-V": 0.65}, "agreement": "The slab's 4 methods with dispersion span 0.11 eV, or 19% of r²SCAN+rVV10's value.", "zero_point_term_to_add_eV": {"r²SCAN+rVV10": -0.03}}, {"quantity": "saddle's energy from the gas, for a part of the step", "definition": "The energy of saddle 1 less that of the reactants apart. It's negative where the saddle lies below the gas's level. In HSE06-D3(BJ), RPBE and ωB97M-V, another of the path's saddles or minima gives a larger value, which is the one given.", "eV": {"r²SCAN+rVV10": -0.54, "HSE06-D3(BJ)": -0.4, "rev-vdW-DF2": -0.38, "RPBE": 0.21, "ωB97M-V": -0.36}, "agreement": "The slab's 4 methods with dispersion agree on the sign, and span 0.18 eV, or 33% of r²SCAN+rVV10's value. RPBE, without dispersion, has the opposite sign to r²SCAN+rVV10.", "zero_point_term_to_add_eV": {"r²SCAN+rVV10": 0.09}}, {"quantity": "largest rise", "definition": "Each method's own largest rise from one state to a later one, between the reactants and the products, among the states that it calculated. In r²SCAN+rVV10 it's from the adsorbed complex to the products apart.", "eV": {"r²SCAN+rVV10": 1.12, "HSE06-D3(BJ)": 1.09, "rev-vdW-DF2": 0.9, "RPBE": 0.56, "ωB97M-V": 1.02}, "agreement": "The slab's 4 methods with dispersion span 0.22 eV, or 20% of r²SCAN+rVV10's value.", "zero_point_term_to_add_eV": {"r²SCAN+rVV10": -0.14}}, {"quantity": "adsorption energy", "definition": "The energy of the adsorbed complex less that of the reactants apart. It's negative where the gas binds, before it reacts. Only places near the reacting sites were searched.", "eV": {"r²SCAN+rVV10": -1.11, "HSE06-D3(BJ)": -0.99, "rev-vdW-DF2": -0.92, "RPBE": -0.35, "ωB97M-V": -1.02}, "agreement": "The slab's 4 methods with dispersion agree on the sign, and span 0.19 eV, or 17% of r²SCAN+rVV10's value. RPBE, without dispersion, has the same sign as r²SCAN+rVV10.", "zero_point_term_to_add_eV": {"r²SCAN+rVV10": 0.12}}, {"quantity": "reaction energy", "definition": "The energy of the products apart less that of the reactants apart. It's negative where the step releases energy. The surface after was relaxed from this path's end, and may not be in its lowest form.", "eV": {"r²SCAN+rVV10": 0.01, "HSE06-D3(BJ)": 0.09, "rev-vdW-DF2": -0.02, "RPBE": -0.08, "ωB97M-V": 0.01}, "agreement": "The slab's 4 methods with dispersion lie on both sides of zero, and span 0.11 eV.", "zero_point_term_to_add_eV": {"r²SCAN+rVV10": -0.02}}, {"quantity": "reaction energy to the lowest product found", "definition": "The same equation's energy, to the lowest product of a separate search over sites and conformers, which a learned potential proposed and DFT relaxed. No path to that product was calculated. This case's series take this value. Its route or site, before it relaxed: with the B set on two O of the face's, in a search over the places beside its anchor. In it Zn73 is bonded to O69, O94, O80 and O67; O94 is bonded to H109, Zn62 and Zn73; B105 is bonded to O100, O108 and Cl106; O108 is bonded to H110 and B105; H109 is bonded to O94.", "eV": {"r²SCAN+rVV10": -0.34, "HSE06-D3(BJ)": -0.28, "rev-vdW-DF2": -0.35, "RPBE": -0.38, "ωB97M-V": -0.31}, "agreement": "The slab's 4 methods with dispersion agree on the sign, and span 0.07 eV, or 21% of r²SCAN+rVV10's value. RPBE, without dispersion, has the same sign as r²SCAN+rVV10."}], "notes": ["Where two minima follow each other on the path, the saddle between them wasn't located. They can differ in conformation or in bonding.", "No rate is given, since the barrier or the vibrations that were calculated don't support one."], "states": {"about": "All of these are r²SCAN+rVV10's, unless a key names another method. An atom's number is its place in the cell, and a bonded neighbour is any atom within about 1.3 times the sum of the covalent radii, which at a saddle can be a mere contact. Energies count from the surface before the step, with any arriving gas far away. An imaginary wavenumber is from DFT's curvature along a direction that the optimiser's model gave, so its size is a lower limit. Stiff vibrations are the harmonic ones above 1300 cm⁻¹, of the atoms around the reacting bonds alone. A slab's gap and edges are those of the whole thin slab at its k-points, surface states and underside included, so they aren't the material's own. Where a molecule has no bound empty level, its LUMO is a state of its box. The dipole is the whole cell's, and is positive where its positive end is on top.", "in_order": [{"state": "the surface before the step", "is": "a minimum", "lengths_Å": {"Zn73–Cl107": 2.36, "B105–Cl107": 2.06}, "stiff_vibrations_per_cm": [3821], "bonded_neighbours_Å": {"Zn73": "O69 1.91, O80 1.96, O67 2.08, Cl107 2.36", "B105": "O100 1.37, O94 1.47, Cl106 1.85, Cl107 2.06", "Cl107": "B105 2.06, Zn73 2.36"}, "bader_charges_e": {"Zn73": 1.29, "B105": 2.27, "Cl107": -0.63}, "gap_eV": {"r²SCAN+rVV10": 1.91, "HSE06-D3(BJ)": 3.04}, "band_edges_from_the_vacuum_eV": {"r²SCAN+rVV10": {"highest_filled": -6.63, "lowest_empty": -4.72}, "HSE06-D3(BJ)": {"highest_filled": -7.46, "lowest_empty": -4.42}}, "dipole_e_Å": -0.83}, {"state": "the arriving gas", "is": "a molecule of H₂O", "lengths_Å": {"O108–H109": 0.96}, "stiff_vibrations_per_cm": [1642, 3811, 3913], "bonded_neighbours_Å": {"O108": "H109 0.96, H110 0.96", "H109": "O108 0.96"}, "bader_charges_e": {"O108": -1.13, "H109": 0.57}, "homo_lumo_gap_eV": {"r²SCAN+rVV10": 7.22, "HSE06-D3(BJ)": 7.97}}, {"state": "the adsorbed complex", "is": "a minimum off the path, the lowest that was found with the gas whole, which may lie at another site", "energy_eV": -1.11, "lengths_Å": {"O108–H109": 1.0, "O108–Ga65": 2.15, "H109–O66": 1.61}, "stiff_vibrations_per_cm": [1636, 2996, 3740, 3825], "bonded_neighbours_Å": {"Ga65": "O53 1.85, O76 1.90, O54 1.91, O77 1.94, O108 2.15", "O66": "H101 0.96, Ga81 1.82", "O108": "H110 0.97, H109 1.00, Ga65 2.15", "H109": "O108 1.00"}, "bader_charges_e": {"Ga65": 2.0, "O66": -1.23, "O108": -1.25, "H109": 0.65, "sum over the atoms from the gas": 0.01}, "gap_eV": {"r²SCAN+rVV10": 1.89, "HSE06-D3(BJ)": 3.02}, "dipole_e_Å": -0.75, "other_bonds_since_the_reactants": "Ga65–O108 formed"}, {"state": "the path's start", "is": "a minimum", "energy_eV": -0.94, "lengths_Å": {"H109–Cl107": 3.01, "B105–O108": 3.52, "O108–H109": 0.98, "Zn73–Cl107": 2.21, "B105–Cl107": 3.13}, "other_bonds_since_the_reactants": "Ga58–O67 formed, and O67–Zn73 and Zn75–O100 parted"}, {"state": "saddle 1", "is": "a saddle", "energy_eV": -0.54, "lengths_Å": {"H109–Cl107": 2.25, "B105–O108": 2.67, "O108–H109": 0.97, "Zn73–Cl107": 2.2, "B105–Cl107": 3.68}, "angles_deg": {"O108–H109–Cl107": 160, "Zn73–Cl107–H109": 109, "B105–Cl107–H109": 51, "H109–O108–B105": 90, "Cl107–B105–O108": 57}, "imaginary_wavenumber_per_cm": 44, "stiff_vibrations_per_cm": [1478, 1634, 3631, 3768, 3876], "bonded_neighbours_Å": {"Zn73": "O69 1.85, O80 1.99, Cl107 2.20", "B105": "O100 1.30, O94 1.43, Cl106 1.81", "Cl107": "Zn73 2.20", "O108": "H110 0.96, H109 0.97", "H109": "O108 0.97"}, "bader_charges_e": {"Zn73": 1.26, "B105": 2.33, "Cl107": -0.64, "O108": -1.19, "H109": 0.6}, "gap_eV": {"r²SCAN+rVV10": 2.22, "HSE06-D3(BJ)": 3.35}, "dipole_e_Å": -0.61, "other_bonds_since_the_reactants": "Ga58–O67 formed, and O67–Zn73 and Zn75–O100 parted"}, {"state": "intermediate 1", "is": "a minimum", "energy_eV": -0.85, "lengths_Å": {"H109–Cl107": 1.87, "B105–O108": 1.61, "O108–H109": 1.02, "Zn73–Cl107": 2.3, "B105–Cl107": 3.49}, "other_bonds_since_the_reactants": "Ga58–O67 formed, and O67–Zn73 and Zn75–O100 parted"}, {"state": "saddle 2", "is": "a saddle", "energy_eV": -0.54, "lengths_Å": {"H109–Cl107": 1.65, "B105–O108": 1.52, "O108–H109": 1.12, "Zn73–Cl107": 3.33, "B105–Cl107": 3.65}, "angles_deg": {"O108–H109–Cl107": 178, "Zn73–Cl107–H109": 83, "B105–Cl107–H109": 23, "H109–O108–B105": 114, "Cl107–B105–O108": 44}, "imaginary_wavenumber_per_cm": 51, "stiff_vibrations_per_cm": [1512, 1548, 3759, 3805], "bonded_neighbours_Å": {"Zn73": "O69 1.82, O80 1.85", "B105": "O100 1.38, O94 1.50, O108 1.52, Cl106 1.92", "Cl107": "H109 1.65", "O108": "H110 0.96, H109 1.12, B105 1.52", "H109": "O108 1.12, Cl107 1.65"}, "bader_charges_e": {"Zn73": 1.3, "B105": 2.36, "Cl107": -0.69, "O108": -1.31, "H109": 0.59}, "gap_eV": {"r²SCAN+rVV10": 2.04, "HSE06-D3(BJ)": 3.2}, "dipole_e_Å": -0.6, "other_bonds_since_the_reactants": "Ga58–O67 formed"}, {"state": "intermediate 2", "is": "a minimum", "energy_eV": -0.73, "lengths_Å": {"H109–Cl107": 1.74, "B105–O108": 1.54, "O108–H109": 1.08, "Zn73–Cl107": 5.2, "B105–Cl107": 3.79}}, {"state": "the path's end", "is": "no minimum, but the point to which the atoms were dragged", "energy_eV": -0.67, "lengths_Å": {"H109–Cl107": 1.51, "B105–O108": 1.5, "O108–H109": 1.27, "Zn73–Cl107": 5.21, "B105–Cl107": 3.71}}, {"state": "the surface after the step", "is": "a minimum", "lengths_Å": {"B105–O108": 1.4}, "stiff_vibrations_per_cm": [3769, 3872], "bonded_neighbours_Å": {"Zn73": "O69 1.87, O80 1.91, O67 2.05, O94 2.17", "B105": "O100 1.40, O108 1.40, O94 1.58, Cl106 2.00", "O108": "H110 0.96, B105 1.40"}, "bader_charges_e": {"Zn73": 1.32, "B105": 2.35, "O108": -1.41}, "gap_eV": {"r²SCAN+rVV10": 1.79, "HSE06-D3(BJ)": 2.94}, "band_edges_from_the_vacuum_eV": {"r²SCAN+rVV10": {"highest_filled": -6.47, "lowest_empty": -4.68}, "HSE06-D3(BJ)": {"highest_filled": -7.32, "lowest_empty": -4.39}}, "dipole_e_Å": -0.8, "other_bonds_since_the_reactants": "Zn73–O94 formed"}, {"state": "the leaving gas", "is": "a molecule of HCl", "lengths_Å": {"H109–Cl107": 1.28}, "stiff_vibrations_per_cm": [2969], "bonded_neighbours_Å": {"Cl107": "H109 1.28", "H109": "Cl107 1.28"}, "bader_charges_e": {"Cl107": -0.29, "H109": 0.29}, "homo_lumo_gap_eV": {"r²SCAN+rVV10": 7.77, "HSE06-D3(BJ)": 8.29}}]}, "structures": {"about": "Positions in Å of the reacting groups and the atoms that hold them, with the vacuum along +z. The slab is periodic in its plane, so two bonded atoms may be printed a cell apart. The minima and saddles are r²SCAN+rVV10's.", "the path's start": "O67 8.14 7.86 14.91; O69 10.04 6.83 16.79; Zn73 11.05 8.36 16.39; O80 10.74 9.59 14.91; O94 10.05 10.89 17.59; O100 11.96 12.36 17.81; B105 11.03 11.60 18.32; Cl106 10.81 11.44 20.11; Cl107 12.29 8.74 18.18; O108 8.98 8.77 18.76; H109 9.39 7.97 18.39; H110 9.37 8.86 19.64", "saddle 1": "O67 8.07 7.86 14.96; O69 10.11 6.85 16.72; Zn73 10.99 8.47 16.56; O80 10.71 9.60 14.95; O94 9.88 11.01 17.62; O100 11.95 12.19 17.54; B105 10.71 12.13 17.94; Cl106 9.83 13.49 18.76; Cl107 12.29 8.83 18.30; O108 10.54 10.69 20.18; H109 11.17 10.05 19.82; H110 10.93 10.99 21.01", "saddle 2": "O67 8.35 7.82 15.06; O69 10.13 6.68 16.88; Zn73 10.58 8.18 15.94; O80 10.78 9.63 14.81; O94 10.19 10.31 17.45; O100 12.26 11.42 17.03; B105 11.33 11.12 18.00; Cl106 10.61 12.67 18.87; Cl107 12.86 7.81 18.34; O108 11.84 10.26 19.15; H109 12.27 9.28 18.83; H110 12.48 10.73 19.70", "the surface after the step": "O67 8.34 8.08 15.95; O69 10.37 6.67 16.97; Zn73 10.35 8.39 16.24; O80 10.78 9.60 14.82; O94 10.22 10.22 17.40; O100 12.36 11.28 16.90; B105 11.55 10.86 17.96; Cl106 10.88 12.51 18.87; O108 12.01 9.91 18.88; H110 12.82 10.19 19.31"}, "notes_on_the_results": {"doubts": ["The prepared surface is metastable. ", "At saddle 1 none of the step's own bonds is clearly forming or breaking: each is either well beyond a bond's length or little changed by the unstable mode, in which H110 moves most. So it's either a very loose saddle or that of another motion on the way, such as a group's turning. Values that rest on it are this path's, and a better path may lie lower.", "In the adsorbed complex, from which the barrier counts, the gas is bonded to Ga65 and not to the reacting site. It binds there by 1.11 eV in r²SCAN+rVV10, so much of that value may be its release, and not the reaction's own barrier."]}, "run_times": ["search for the lowest product with the learned potential PET-MAD and D3(BJ), 2 runs (109 to 110 atoms): 306 to 720 s each on 16 vCPUs (AMD EPYC, Intel Xeon).", "first guesses at the step's saddles with the learned potential PET-MAD and D3(BJ), 2 runs (109 to 110 atoms): 372 to 422 s each on 16 vCPUs (AMD EPYC).", "relaxations with a learned potential, and not DFT, 3 runs (107 to 110 atoms): 41 to 49 s each on one shared H100.", "checks of the proposed structures with the learned potential PET-MAD and D3(BJ), 3 runs (109 to 110 atoms): 30 to 327 s each on 8 vCPUs (AMD EPYC, Intel Xeon).", "r²SCAN+rVV10 relaxation in our DFT code, with the learned potential PET-MAD choosing the steps, 17 runs (105 to 110 atoms): 38 to 137 s each on 16 vCPUs (AMD EPYC, Intel Xeon).", "r²SCAN+rVV10 single point in our DFT code, with a search for lower electronic states, 23 runs (105 to 110 atoms): 47 to 171 s each on 16 vCPUs (AMD EPYC, Intel Xeon).", "r²SCAN+rVV10 relaxation of a molecule in our DFT code, with the learned potential PET-MAD choosing the steps, 3 runs (2 to 4 atoms): 12 to 16 s each on 8 vCPUs (AMD EPYC, Intel Xeon).", "r²SCAN+rVV10 single point of a molecule in our DFT code, with a search for lower electronic states, 3 runs (2 to 4 atoms): 15 to 18 s each on 8 vCPUs (AMD EPYC, Intel Xeon).", "relaxations with the learned potential PET-MAD and D3(BJ), 2 runs (107 to 108 atoms): 92 to 108 s each on 16 vCPUs (Intel Xeon).", "search for the step's paths with the learned potential PET-MAD and D3(BJ) (110 atoms): 7,603 s on 16 vCPUs (AMD EPYC).", "searches for saddles and their ends with a learned potential, and not DFT, 3 runs (110 atoms): 34 to 1,087 s each on one shared H100.", "turning groups about their bonds, with no energies: 2 s on 4 vCPUs (AMD EPYC).", "r²SCAN+rVV10 search for saddles and their ends in our DFT code, with the learned potential PET-MAD choosing the steps, 3 runs (110 atoms): 2,013 to 3,640 s each on 16 vCPUs (Intel Xeon).", "rev-vdW-DF2 single point in our DFT code, with a search for lower electronic states, 2 runs (107 to 108 atoms): 61 to 71 s each on 16 vCPUs (Intel Xeon).", "RPBE single point in our DFT code, with a search for lower electronic states, 2 runs (107 to 108 atoms): 33 to 83 s each on 16 vCPUs (AMD EPYC, Intel Xeon).", "HSE06-D3(BJ) single point in our DFT code, with a search for lower electronic states, 2 runs (107 to 108 atoms): 15 to 20 s each on one H100.", "ωB97M-V single point in our DFT code, with a search for lower electronic states, 2 runs (107 to 108 atoms): 28 to 30 s each on one H100.", "rev-vdW-DF2 single point of a molecule in our DFT code, with a search for lower electronic states, 2 runs (2 to 3 atoms): 11 to 15 s each on 8 vCPUs (AMD EPYC, Intel Xeon).", "RPBE single point of a molecule in our DFT code, with a search for lower electronic states, 2 runs (2 to 3 atoms): 6 to 7 s each on 8 vCPUs (AMD EPYC, Intel Xeon).", "HSE06-D3(BJ) single point of a molecule in our DFT code, with a search for lower electronic states, 2 runs (2 to 3 atoms): 12 s each on 8 vCPUs (AMD EPYC, Intel Xeon).", "ωB97M-V single point of a molecule in our DFT code, with a search for lower electronic states, 2 runs (2 to 3 atoms): 34 to 38 s each on 8 vCPUs (AMD EPYC, Intel Xeon).", "rev-vdW-DF2 single points on 4 structures in our DFT code, with a search for lower electronic states (110 atoms): 234 s on 16 vCPUs (AMD EPYC).", "RPBE single points on 4 structures in our DFT code, with a search for lower electronic states (110 atoms): 252 s on 16 vCPUs (Intel Xeon).", "HSE06-D3(BJ) single points on 4 structures in our DFT code, with a search for lower electronic states (110 atoms): 60 s on one H100.", "ωB97M-V single points on 4 structures in our DFT code, with a search for lower electronic states (110 atoms): 151 s on one H100.", "r²SCAN+rVV10 force constants by finite differences in our DFT code, 5 runs (107 to 110 atoms): 479 to 2,149 s each on 16 vCPUs (AMD EPYC, Intel Xeon, Intel Xeon 6975P-C).", "r²SCAN+rVV10 force constants by finite differences in our DFT code, 2 runs (2 to 3 atoms): 32 to 35 s each on 8 vCPUs (AMD EPYC, Intel Xeon)."]}